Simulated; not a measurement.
{"material": "monolayer ZrS₂ on Au(110)", "family": "contacts to monolayer semiconductors", "design": {"channel": "ZrS2", "contact": "Au", "face": "(110)"}, "system": "monolayer ZrS₂ on Au(110)", "channel": "ZrS₂", "contact": "Au", "contact_structure": "fcc", "contact_face": "(110)", "method": "One unstrained sheet on a slab of the contact, relaxed in r²SCAN+rVV10 by our DFT code, with 0.1 eV of Gaussian smearing, from a structure that the learned potential PET-MAD had chosen and relaxed. The Fermi level and the electrostatic potential are from r²SCAN+rVV10 single points in our DFT code. The work of separation is from r²SCAN+rVV10 single points on the whole and its two parts, in our DFT code. The free sheet's HSE06 band edges, from our DFT code, with corrections for spin–orbit coupling and the k-mesh from r²SCAN+rVV10 in VASP 6.6.1 (our patched build), are placed by the electrostatic potential at the sheet's innermost atoms. The values are the cells' weighted mean. The sheet can shift the work function even of this contact's underside, so that is taken from a single point on each bare slab, with the contact's atoms left in place, in r²SCAN+rVV10 in our DFT code. The change in the vacuum level is counted from that bare underside too, so it includes any change that the sheet makes by moving the contact's top atoms.", "check_against_measurements": {"summary": "Against published spectra of 18 monolayers on clean conductors (such as those of Bruix et al.), hole barriers were 0.20 eV off (root mean square, and 0.64 at worst), and the change from one channel to another 0.13 eV off, while three monolayer transistors' electron barriers (Xing et al. and Liu et al.) were 0.16 to 0.63 eV under the calculated ones. The change from one contact to another is much less sure: in those spectra it was 0.23 eV off, no better than predicting no change (0.20), and in devices, mostly of thicker flakes that were calculated as one sheet, it was 0.34 eV off against 0.42, a gain that rests on one laboratory's series, with only 5 of 14 large calculated changes measured at half their size or more. One more measured contact gave no result, as its relaxation didn't settle. A later comparison, with one spectrum each of MoSSe, WSSe, PtTe₂, phosphorene, arsenene and PbI₂ (such as that of Sakano et al.), was worse: their hole barriers were 0.38 eV off (0.73 for phosphorene), and a change of channel 0.41 eV, against 0.73 for predicting none. Beyond those, only the dichalcogenides of Mo and W, PtSe₂, InSe and GaSe were compared. The other properties, the metallic compounds and most of the other contacts weren't.", "properties": {"electron barrier": {"bar": "missed, with an error of 0.23 eV in a change of contact in spectra, against 0.20 for predicting no change, though it met the bar in devices and, over all the spectra, for a change of channel", "least_change_taken_as_resolved": "0.45 eV"}, "hole barrier": {"bar": "missed, with an error of 0.23 eV in a change of contact in spectra, against 0.20 for predicting no change, though it met the bar in devices and, over all the spectra, for a change of channel", "least_change_taken_as_resolved": "0.45 eV"}}, "failed": {"a barrier's change between two contacts, against spectra": "an error in a change of 0.23 eV, against a bar of 0.40 and 0.20 for predicting no change, though it beat that against devices"}}, "limits": "This is an ideal, clean and static contact to an undoped sheet, unlike a metal that is evaporated straight onto one. The free sheet's edges are moved rigidly, which leaves out the contact's screening of the gap and the mixing of their states. Barriers read from transistors can be far lower. Only pure Fe, Co and Ni have spin, and no charge density wave is looked for, though a contact's free top layer can relax into one. A thin slab's work function and the change in its vacuum level swing with its thickness, and the sheet can settle differently on each slab. Here the two slabs' changes are 0.16 eV apart (3.1% of the work function).", "caution": "Some of these results are doubtful; see the notes after them.", "definitions": "The electron barrier is the sheet's conduction edge less the Fermi level, and the hole barrier the Fermi level less its valence edge. The spacing is between the two facing planes of atoms. The work of separation parts the two without letting either relax.", "free_sheet": {"structure": "1T", "lattice_A": [3.678, 3.678], "ionisation_energy_eV": 7.059, "electron_affinity_eV": 5.073}, "values": {"electron_barrier_eV": null, "hole_barrier_eV": null, "work_function_of_slab_underside_eV": 5.031, "vacuum_level_change_on_adding_sheet_eV": 0.232, "rigid_work_of_separation_J_per_m2": 0.804, "spacing_between_outer_planes_A": 2.349}, "cells": [{"contact_thickness": "6 planes", "contact_strains": [0.0202, -0.0338], "area_A2": 93.73, "weight": 0.5, "values": {"electron_barrier_eV": null, "hole_barrier_eV": null, "work_function_of_slab_underside_eV": 5.065, "vacuum_level_change_on_adding_sheet_eV": 0.154, "rigid_work_of_separation_J_per_m2": 0.803, "spacing_between_outer_planes_A": 2.336}, "largest_force_eV_per_A": 0.023, "structure_from_learned_potential": {"cell_A": [[-1.839, 9.556, 0.0], [-9.195, -3.185, 0.0], [0.0, 0.0, 26.719]], "symbols": ["Zr", "S", "S", "Zr", "S", "S", "Zr", "S", "S", "Zr", "S", "S", "Zr", "S", "S", "Zr", "S", "S", "Zr", "S", "S", "Zr", "S", "S", "Au", "Au", "Au", "Au", "Au", "Au", "Au", "Au", "Au", "Au", "Au", "Au", "Au", "Au", "Au", "Au", "Au", "Au", "Au", "Au", "Au", "Au", "Au", "Au", "Au", "Au", "Au", "Au", "Au", "Au", "Au", "Au", "Au", "Au", "Au", "Au", "Au", "Au", "Au", "Au", "Au", "Au", "Au", "Au", "Au", "Au", "Au", "Au"], "positions_A": [[-14.634, 4.199, 18.252], [-14.645, 6.334, 19.664], [-12.794, 5.252, 16.775], [-16.504, 7.38, 18.257], [-16.461, 9.516, 19.646], [-14.67, 8.382, 16.721], [-10.972, 4.21, 18.27], [-10.989, 6.343, 19.689], [-9.134, 5.288, 16.802], [-12.806, 7.376, 18.223], [-12.87, 9.508, 19.631], [-10.943, 8.486, 16.767], [-14.671, 10.577, 18.13], [-14.653, 12.649, 19.648], [-12.792, 11.659, 16.755], [-7.311, 4.219, 18.299], [-7.278, 6.348, 19.711], [-5.52, 5.273, 16.743], [-9.124, 7.38, 18.284], [-9.143, 9.526, 19.693], [-7.299, 8.432, 16.775], [-11.001, 10.586, 18.292], [-10.984, 12.703, 19.719], [-9.161, 11.655, 16.798], [-4.649, -1.509, 14.404], [-8.508, -0.494, 14.347], [0.007, -0.076, 14.262], [-3.924, 1.29, 14.322], [-7.777, 2.327, 14.38], [-3.234, 4.057, 14.284], [-7.111, 5.186, 14.407], [-2.517, 6.767, 14.296], [-4.874, 6.037, 12.989], [-6.87, -2.425, 12.961], [-9.357, 4.333, 12.996], [-2.351, -0.778, 12.99], [-6.22, 0.397, 12.947], [-1.612, 1.992, 12.931], [-5.538, 3.231, 12.941], [-0.879, 4.759, 12.974], [-3.218, 3.982, 11.415], [-7.126, 5.176, 11.415], [-7.816, 2.389, 11.415], [-2.529, 6.769, 11.415], [-6.437, 7.963, 11.415], [-1.839, 9.556, 11.415], [-3.908, 1.194, 11.415], [-8.506, -0.398, 11.415], [-1.609, 1.991, 9.926], [-5.517, 3.185, 9.926], [-6.207, 0.398, 9.926], [-0.92, 4.778, 9.926], [-4.828, 5.972, 9.926], [-9.425, 4.38, 9.926], [-4.138, 8.76, 9.926], [-8.736, 7.167, 9.926], [0.0, 0.0, 8.335], [-3.908, 1.194, 8.335], [-4.598, -1.593, 8.335], [-8.506, -0.398, 8.335], [-3.218, 3.982, 8.335], [-7.816, 2.389, 8.335], [-2.529, 6.769, 8.335], [-7.126, 5.176, 8.335], [-9.425, 4.38, 7.0], [-2.299, -0.796, 7.0], [-4.828, 5.972, 7.0], [-6.896, -2.389, 7.0], [-1.609, 1.991, 7.0], [-6.207, 0.398, 7.0], [-0.92, 4.778, 7.0], [-5.517, 3.185, 7.0]]}, "structure_after_dft": {"cell_A": [[-1.839, 9.556, 0.0], [-9.195, -3.185, 0.0], [0.0, 0.0, 26.719]], "symbols": ["Zr", "S", "S", "Zr", "S", "S", "Zr", "S", "S", "Zr", "S", "S", "Zr", "S", "S", "Zr", "S", "S", "Zr", "S", "S", "Zr", "S", "S", "Au", "Au", "Au", "Au", "Au", "Au", "Au", "Au", "Au", "Au", "Au", "Au", "Au", "Au", "Au", "Au", "Au", "Au", "Au", "Au", "Au", "Au", "Au", "Au", "Au", "Au", "Au", "Au", "Au", "Au", "Au", "Au", "Au", "Au", "Au", "Au", "Au", "Au", "Au", "Au", "Au", "Au", "Au", "Au", "Au", "Au", "Au", "Au"], "positions_A": [[-14.66, 4.206, 18.121], [-14.655, 6.331, 19.563], [-12.827, 5.279, 16.636], [-16.511, 7.387, 18.156], [-16.484, 9.536, 19.514], [-14.671, 8.387, 16.609], [-10.993, 4.224, 18.117], [-11.002, 6.332, 19.571], [-9.159, 5.318, 16.65], [-12.83, 7.38, 18.122], [-12.87, 9.53, 19.498], [-10.95, 8.483, 16.649], [-14.679, 10.596, 18.016], [-14.669, 12.667, 19.518], [-12.817, 11.669, 16.595], [-7.316, 4.234, 18.141], [-7.296, 6.338, 19.586], [-5.535, 5.292, 16.592], [-9.143, 7.383, 18.173], [-9.161, 9.534, 19.569], [-7.313, 8.448, 16.653], [-11.002, 10.603, 18.146], [-11.004, 12.719, 19.562], [-9.154, 11.652, 16.665], [-4.636, -1.538, 14.341], [-8.508, -0.512, 14.287], [0.012, -0.103, 14.238], [-3.948, 1.271, 14.265], [-7.768, 2.331, 14.293], [-3.224, 4.027, 14.272], [-7.082, 5.173, 14.381], [-2.481, 6.731, 14.286], [-4.844, 6.029, 12.982], [-6.869, -2.454, 12.965], [-9.353, 4.324, 12.99], [-2.335, -0.791, 12.994], [-6.225, 0.376, 12.952], [-1.617, 1.974, 12.953], [-5.523, 3.237, 12.939], [-0.886, 4.736, 12.971], [-3.218, 3.982, 11.44], [-7.126, 5.176, 11.44], [-7.816, 2.389, 11.44], [-2.529, 6.769, 11.44], [-6.437, 7.963, 11.44], [-1.839, 9.556, 11.44], [-3.908, 1.194, 11.44], [-8.506, -0.398, 11.44], [-1.609, 1.991, 10.021], [-5.517, 3.185, 10.021], [-6.207, 0.398, 10.021], [-0.92, 4.778, 10.021], [-4.828, 5.972, 10.021], [-9.425, 4.38, 10.021], [-4.138, 8.76, 10.021], [-8.736, 7.167, 10.021], [0.0, 0.0, 8.464], [-3.908, 1.194, 8.464], [-4.598, -1.593, 8.464], [-8.506, -0.398, 8.464], [-3.218, 3.982, 8.464], [-7.816, 2.389, 8.464], [-2.529, 6.769, 8.464], [-7.126, 5.176, 8.464], [-9.425, 4.38, 7.157], [-2.299, -0.796, 7.157], [-4.828, 5.972, 7.157], [-6.896, -2.389, 7.157], [-1.609, 1.991, 7.157], [-6.207, 0.398, 7.157], [-0.92, 4.778, 7.157], [-5.517, 3.185, 7.157]]}}, {"contact_thickness": "7 planes", "contact_strains": [0.0202, -0.0338], "area_A2": 93.73, "weight": 0.5, "values": {"electron_barrier_eV": null, "hole_barrier_eV": null, "work_function_of_slab_underside_eV": 4.997, "vacuum_level_change_on_adding_sheet_eV": 0.31, "rigid_work_of_separation_J_per_m2": 0.805, "spacing_between_outer_planes_A": 2.363}, "largest_force_eV_per_A": 0.013, "structure_from_learned_potential": {"cell_A": [[-1.839, 9.556, 0.0], [-9.195, -3.185, 0.0], [0.0, 0.0, 28.188]], "symbols": ["Zr", "S", "S", "Zr", "S", "S", "Zr", "S", "S", "Zr", "S", "S", "Zr", "S", "S", "Zr", "S", "S", "Zr", "S", "S", "Zr", "S", "S", "Au", "Au", "Au", "Au", "Au", "Au", "Au", "Au", "Au", "Au", "Au", "Au", "Au", "Au", "Au", "Au", "Au", "Au", "Au", "Au", "Au", "Au", "Au", "Au", "Au", "Au", "Au", "Au", "Au", "Au", "Au", "Au", "Au", "Au", "Au", "Au", "Au", "Au", "Au", "Au", "Au", "Au", "Au", "Au", "Au", "Au", "Au", "Au", "Au", "Au", "Au", "Au", "Au", "Au", "Au", "Au"], "positions_A": [[-16.918, 2.204, 19.625], [-16.901, 4.28, 21.13], [-15.045, 3.278, 18.227], [-18.726, 5.387, 19.732], [-18.729, 7.516, 21.156], [-16.887, 6.442, 18.26], [-13.244, 2.208, 19.76], [-13.234, 4.327, 21.187], [-11.396, 3.28, 18.28], [-15.064, 5.394, 19.742], [-15.067, 7.52, 21.171], [-13.229, 6.472, 18.276], [-16.887, 8.558, 19.716], [-16.949, 10.696, 21.116], [-15.029, 9.664, 18.241], [-9.55, 2.191, 19.747], [-9.521, 4.334, 21.129], [-7.716, 3.196, 18.214], [-11.403, 5.404, 19.772], [-11.367, 7.528, 21.188], [-9.604, 6.455, 18.22], [-13.21, 8.563, 19.759], [-13.231, 10.707, 21.171], [-11.38, 9.623, 18.251], [-4.581, -1.598, 15.787], [-8.565, -0.314, 15.901], [0.032, 0.007, 15.901], [-3.892, 1.113, 15.757], [-7.847, 2.482, 15.811], [-3.235, 3.884, 15.832], [-7.141, 5.244, 15.774], [-2.5, 6.706, 15.857], [-4.795, 5.952, 14.448], [-6.936, -2.324, 14.472], [-9.447, 4.421, 14.427], [-2.226, -0.838, 14.488], [-6.261, 0.415, 14.498], [-1.58, 1.953, 14.453], [-5.526, 3.176, 14.426], [-0.942, 4.77, 14.436], [-3.218, 3.982, 12.918], [-7.126, 5.176, 12.918], [-7.816, 2.389, 12.918], [-2.529, 6.769, 12.918], [-6.437, 7.963, 12.918], [-1.839, 9.556, 12.918], [-3.908, 1.194, 12.918], [-8.506, -0.398, 12.918], [-1.609, 1.991, 11.394], [-5.517, 3.185, 11.394], [-6.207, 0.398, 11.394], [-0.92, 4.778, 11.394], [-4.828, 5.972, 11.394], [-9.425, 4.38, 11.394], [-4.138, 8.76, 11.394], [-8.736, 7.167, 11.394], [0.0, 0.0, 9.927], [-3.908, 1.194, 9.927], [-4.598, -1.593, 9.927], [-8.506, -0.398, 9.927], [-3.218, 3.982, 9.927], [-7.816, 2.389, 9.927], [-2.529, 6.769, 9.927], [-7.126, 5.176, 9.927], [-9.425, 4.38, 8.317], [-2.299, -0.796, 8.317], [-4.828, 5.972, 8.317], [-6.896, -2.389, 8.317], [-1.609, 1.991, 8.317], [-6.207, 0.398, 8.317], [-0.92, 4.778, 8.317], [-5.517, 3.185, 8.317], [-7.816, 2.389, 7.0], [-2.529, 6.769, 7.0], [-3.218, 3.982, 7.0], [-7.126, 5.176, 7.0], [0.0, 0.0, 7.0], [-4.598, -1.593, 7.0], [-8.506, -0.398, 7.0], [-3.908, 1.194, 7.0]]}, "structure_after_dft": {"cell_A": [[-1.839, 9.556, 0.0], [-9.195, -3.185, 0.0], [0.0, 0.0, 28.188]], "symbols": ["Zr", "S", "S", "Zr", "S", "S", "Zr", "S", "S", "Zr", "S", "S", "Zr", "S", "S", "Zr", "S", "S", "Zr", "S", "S", "Zr", "S", "S", "Au", "Au", "Au", "Au", "Au", "Au", "Au", "Au", "Au", "Au", "Au", "Au", "Au", "Au", "Au", "Au", "Au", "Au", "Au", "Au", "Au", "Au", "Au", "Au", "Au", "Au", "Au", "Au", "Au", "Au", "Au", "Au", "Au", "Au", "Au", "Au", "Au", "Au", "Au", "Au", "Au", "Au", "Au", "Au", "Au", "Au", "Au", "Au", "Au", "Au", "Au", "Au", "Au", "Au", "Au", "Au"], "positions_A": [[-16.923, 2.215, 19.541], [-16.916, 4.298, 21.038], [-15.059, 3.293, 18.119], [-18.744, 5.395, 19.64], [-18.735, 7.518, 21.085], [-16.914, 6.462, 18.163], [-13.243, 2.227, 19.66], [-13.248, 4.351, 21.078], [-11.395, 3.278, 18.189], [-15.081, 5.414, 19.643], [-15.082, 7.525, 21.088], [-13.254, 6.5, 18.172], [-16.913, 8.568, 19.635], [-16.949, 10.72, 21.022], [-15.036, 9.67, 18.16], [-9.556, 2.198, 19.674], [-9.537, 4.356, 21.035], [-7.723, 3.2, 18.135], [-11.405, 5.416, 19.656], [-11.383, 7.527, 21.096], [-9.613, 6.473, 18.112], [-13.224, 8.577, 19.679], [-13.244, 10.719, 21.091], [-11.392, 9.639, 18.164], [-4.552, -1.621, 15.774], [-8.549, -0.336, 15.853], [0.04, -0.001, 15.861], [-3.881, 1.091, 15.735], [-7.855, 2.466, 15.762], [-3.231, 3.869, 15.789], [-7.14, 5.23, 15.753], [-2.492, 6.702, 15.786], [-4.802, 5.934, 14.414], [-6.916, -2.328, 14.435], [-9.436, 4.424, 14.393], [-2.23, -0.846, 14.443], [-6.243, 0.405, 14.463], [-1.578, 1.938, 14.418], [-5.524, 3.163, 14.404], [-0.941, 4.753, 14.406], [-3.218, 3.982, 12.922], [-7.126, 5.176, 12.922], [-7.816, 2.389, 12.922], [-2.529, 6.769, 12.922], [-6.437, 7.963, 12.922], [-1.839, 9.556, 12.922], [-3.908, 1.194, 12.922], [-8.506, -0.398, 12.922], [-1.609, 1.991, 11.429], [-5.517, 3.185, 11.429], [-6.207, 0.398, 11.429], [-0.92, 4.778, 11.429], [-4.828, 5.972, 11.429], [-9.425, 4.38, 11.429], [-4.138, 8.76, 11.429], [-8.736, 7.167, 11.429], [0.0, 0.0, 9.999], [-3.908, 1.194, 9.999], [-4.598, -1.593, 9.999], [-8.506, -0.398, 9.999], [-3.218, 3.982, 9.999], [-7.816, 2.389, 9.999], [-2.529, 6.769, 9.999], [-7.126, 5.176, 9.999], [-9.425, 4.38, 8.423], [-2.299, -0.796, 8.423], [-4.828, 5.972, 8.423], [-6.896, -2.389, 8.423], [-1.609, 1.991, 8.423], [-6.207, 0.398, 8.423], [-0.92, 4.778, 8.423], [-5.517, 3.185, 8.423], [-7.816, 2.389, 7.114], [-2.529, 6.769, 7.114], [-3.218, 3.982, 7.114], [-7.126, 5.176, 7.114], [0.0, 0.0, 7.114], [-4.598, -1.593, 7.114], [-8.506, -0.398, 7.114], [-3.908, 1.194, 7.114]]}}], "notes_on_the_results": {"why_null": "Values of electron_barrier_eV and hole_barrier_eV that aren't known to be sound are left out.", "notes": ["some of the sheet's atoms lie about a bond's length from the contact's, so mixed states may lie in its gap"]}, "run_times": ["starting structure from the learned potential PET-MAD, 2 runs (72 to 80 atoms): 33 to 35 s each on 16 vCPUs (Intel Xeon).", "r²SCAN+rVV10 relaxation in our DFT code, 2 runs (72 to 80 atoms): 460 to 543 s each on 16 vCPUs (AMD EPYC).", "r²SCAN+rVV10 single point in our DFT code, 2 runs (72 to 80 atoms): 135 to 148 s each on 60 vCPUs (AMD EPYC, Intel Xeon).", "r²SCAN+rVV10 single points on the whole and its two parts in our DFT code, 2 runs (72 to 80 atoms): 251 to 300 s each on 16 vCPUs (AMD EPYC).", "single point in r²SCAN+rVV10, in our DFT code, 2 runs (48 to 56 atoms): 56 to 128 s each on 16 vCPUs (AMD EPYC, Intel Xeon)."]}